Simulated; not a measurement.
{"formula": "La6SnAs4", "space_group": "Cmcm", "property": "Bader charges", "method": {"name": "r²SCAN+rVV10, with Bader's analysis of the density", "program": "our DFT code", "known_error": "In our tests on over 100 crystals, our DFT code's and VASP's mean charges of an element differed by 0.01 e in the median, and by about 0.3 e at most, in perchlorates, where our DFT code's match a calculation with all the electrons."}, "notes": ["Sites are numbered by element in the order of the structure's list, and are given only where an element's atoms differ by 0.05 e or more.", "A Bader charge is not an oxidation state: in a salt it's usually smaller, and in an alloy it also counts how the atoms share the space.", "Our own script averages the atoms' charges, and gives any maximum of the density on a bond between two like atoms of a non-metal or metalloid to those atoms.", "Electrons between the atoms, as in an electride, count as an atom's unless the density has a maximum there.", "The values leave out spin–orbit coupling.", "The remaining notes are on the crystal's structure and ground state.", "r²SCAN+rVV10 can give a metal moments that are too large, or that the real one lacks, and can choose the wrong order."], "caution": "The crystal's structure or ground state is in some doubt; see the notes after the results.", "values": {"mean_charges_e": {"La": 1.49, "Sn": -1.92, "As": -1.75}, "charges_of_unlike_sites_e": {"La1": 1.62, "La2": 1.31, "La3": 1.61, "La4": 1.39}, "mean_basin_volumes_Å3": {"La": 25.9, "Sn": 49.2, "As": 35.7}}, "structure": {"cell": {"a": 4.403, "b": 14.253, "c": 22.142}, "sites": [["La", "4a", 0, 0, 0], ["La", "4c", 0, 0.1705, 0.25], ["La", "8f", 0, 0.2737, 0.5829], ["La", "8f", 0, 0.4553, 0.1626], ["Sn", "4c", 0, 0.8369, 0.25], ["As", "8f", 0, 0.0903, 0.1251], ["As", "8f", 0, 0.3621, 0.0421]], "relaxed_in": "r²SCAN+rVV10", "starting_structure": "a calculated one from the Alexandria database"}, "ground_state": {"method": "r²SCAN+rVV10", "program": "our DFT code", "energy_above_hull_meV_per_atom": 8, "magnetic_order": "ferromagnetic", "kind_of_order_is_decided_in_this_method": false}, "notes_on_the_results": {"notes": ["The remaining notes are on the crystal's structure and ground state.", "The magnetic order is undecided, since a rougher run with opposed spins, which are slight within the atomic spheres, ended near or below parallel spins and wasn't followed up."]}, "run_times": {"this_property": ["Our DFT code, r²SCAN+rVV10 single point with Bader charges (22 atoms, 160 k-points, spin-polarised): 2.1 min on 16 vCPUs (AMD EPYC)."]}}